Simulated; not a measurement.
{"series": "The Mo adatom on Mo (bcc)", "what_changes": "the face", "about": "These values are gathered from the members' own records, and the series may have further members that aren't given here. A pair of members is compared in the methods that have both. The methods disagree on it if two put it in opposite orders, each by more than any stated margin, and it's otherwise too close to tell if one is within that margin. Signs are counted likewise. A percentage is null where the mean size is within the margin. Agreement between methods doesn't show that they're right.", "quantities": [{"quantity": "its migration barrier in the easiest direction, in eV", "methods_and_checks": ["Plane-wave DFT, on the structures of each member's meta-GGA, which began from a learned potential's search. PBEsol and RPBE are single points. A migration barrier is the highest saddle of the lowest route found on which the defect advances without end, over the lowest form that has the same atoms, which needn't lie on that route. The faces are bare and relaxed, and are ideal cuts unless a note says otherwise. A plane's energy here is the mean of an ideal cut's two sides, so a single face of another plane can be lower. This method missed its lab check. The main method differed from 11 measured barriers of a metal's own adatom, on faces of Al, Cu, Ir, Rh and W, by 22% on average (9 too high), and gave no value for 1 more. Our limit for passing is 20%. Vacancies, formation energies and compounds' faces are unchecked."], "members": [{"member": "(110)", "note": "Its cell has 126 sites.", "r²SCAN": 0.59, "PBEsol": 0.62, "RPBE": 0.57}, {"member": "(111)", "note": "Its cell has 135 sites.", "r²SCAN": 2.06, "PBEsol": 2.04, "RPBE": 1.89}, {"member": "(211)"}, {"member": "(310)"}, {"member": "(321)"}]}, {"quantity": "its activation energy in the easiest direction, with its effective formation from the bulk at the exact composition, in eV", "methods_and_checks": ["Plane-wave DFT, on the structures of each member's meta-GGA, which began from a learned potential's search. PBEsol and RPBE are single points. A migration barrier is the highest saddle of the lowest route found on which the defect advances without end, over the lowest form that has the same atoms, which needn't lie on that route. The faces are bare and relaxed, and are ideal cuts unless a note says otherwise. A plane's energy here is the mean of an ideal cut's two sides, so a single face of another plane can be lower. This method missed its lab check. The main method differed from 11 measured barriers of a metal's own adatom, on faces of Al, Cu, Ir, Rh and W, by 22% on average (9 too high), and gave no value for 1 more. Our limit for passing is 20%. Vacancies, formation energies and compounds' faces are unchecked."], "members": [{"member": "(110)", "note": "Its cell has 126 sites.", "r²SCAN": 1.74, "PBEsol": 1.82, "RPBE": 1.56}, {"member": "(111)", "note": "Its cell has 135 sites.", "r²SCAN": 2.27, "PBEsol": 2.27, "RPBE": 2.07}, {"member": "(211)"}, {"member": "(310)"}, {"member": "(321)"}]}]}